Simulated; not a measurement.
{"formula": "YAgSe2", "space_group": "P2_12_12_1", "property": "point defect", "of": {"defect": "interstitial H"}, "method": {"name": "HSE06 supercell at one k-point, with the atoms held where r²SCAN left them after a search in PBEsol, and corrected for its size", "program": "VASP 6.6.1, with our DFT code for the band gap and the permittivities, and pydefect 0.10.1 for the correction", "known_error": "Hydrogen's levels were 0.09 eV from measured ones on average in eight semiconductors."}, "notes": ["Charges from +1 to −1 were calculated, in a supercell of 64 atoms whose images lie 10.9 Å apart. There, at one mean-value k-point, away from Γ, VASP relaxed 13 defect structures with PBEsol, and then, with r²SCAN, the best at each charge that the defect held. A relaxation stops, often at its first step in the second functional, once it is predicted to gain under 4 meV more in the first or 8 meV in the second, and that gain is counted. One that runs out of steps may have up to 50 meV left. The size correction (after Kumagai and Oba) uses a static permittivity of 14.6 to 17.3 by axis.", "Only its likeliest places were calculated, so a lower one may have been missed. Only the nearest neighbours are listed, so longer bonds may be left out.", "The remaining notes are on the crystal's structure and ground state.", "A real form can lie above another if it is made at high pressure or temperature. DFT can also misrank two forms, as r²SCAN puts rutile above anatase, and hcp Co above bcc.", "r²SCAN puts Cu's and Ag's filled d levels too high, so such a compound's gap is typically 0.6 to 1.1 eV too narrow, and can close."], "structure": {"cell": {"a": 4.243, "b": 6.821, "c": 13.787}, "sites": [["Ag", "4a", 0.005, 0.2051, 0.3743], ["Y", "4a", 0.2302, 0.7055, 0.3725], ["Se", "4a", 0.2305, 0.5905, 0.7262], ["Se", "4a", 0.2349, 0.991, 0.5258]], "relaxed_in": "r²SCAN", "starting_structure": "a calculated one from the Materials Project"}, "values": {"host_band_gap_eV": 2.06, "stable_charges": [1, -1], "transition_levels": [{"charges": "+1/-1", "above_valence_band_eV": 1.18, "below_conduction_band_eV": 0.87}]}, "ground_state": {"method": "r²SCAN", "program": "our DFT code", "energy_above_hull_meV_per_atom": 10, "magnetic_order": "none"}, "notes_on_the_results": {"notes": ["VASP then ran HSE06 on three of the defect's structures and on the perfect cell, with the atoms held. Those are the states that were stable in r²SCAN or might become so, and the hybrid hasn't tested any other charge. The valence-band top is the perfect cell's highest level, moved by r²SCAN's step from its k-point to the true top, and the gap of 2.1 eV is HSE06's by our DFT code.", "As the Fermi level rises through the gap, the defect's charge goes from +1 to −1. (+1/−1) lies 1.18 eV above the valence-band top and 0.87 eV below the conduction-band bottom. It takes more than one electron at once (negative U), and there the charge 0 lies 0.82 eV higher by a hydrogen-like estimate.", "Counting from the valence-band top, the study from r²SCAN's energies, in the same gap, has (+1/−1) at 1.11 eV.", "At a charge of +1, it has 1 Se at 1.47 Å, and 2 Ag atoms have moved 1.1 to 1.5 Å away from it. At a charge of −1, it has 3 Y at 2.11 to 2.27 Å.", "The remaining notes are on the crystal's structure and ground state.", "The crystal lies 10 meV per atom above another structure of this formula, one built by analogy with a form of YAgTe₂, in space group P-42_1m."]}, "run_times": {"this_property": ["Our DFT code, r²SCAN single point (16 atoms, 24 k-points): 18 s on 4 vCPUs (AMD EPYC).", "Our DFT code, HSE06 single point with band energies (16 atoms, 24 k-points, bands at 2 k-points): 3.4 min on 16 vCPUs (AMD EPYC).", "Our DFT code, r²SCAN single point with band energies (16 atoms, 64 k-points, bands at 4 k-points): 32 s on 4 vCPUs (AMD EPYC).", "Our DFT code, r²SCAN DFPT Γ-point phonons, permittivity and Born charges with their ground state (16 atoms, 48 k-points, further k-points of its own for the field's response): 3.0 min on 16 vCPUs (AMD EPYC).", "pydefect, finite-size charge corrections, 15 runs: 2 to 3 s each on 4 vCPUs (AMD EPYC), summing to 36 s.", "Its runs, timed or not, include those on the perfect crystal, and the semilocal search for the defect's structures."]}}